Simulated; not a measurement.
{"material": "amorphous Si₇₀Al₁₆Zr₁₄ oxynitride with 38% N", "nominal_atomic_percent": {"Al": 6.12, "N": 23.46, "O": 38.28, "Si": 26.78, "Zr": 5.36}, "how_its_cells_were_made": "The learned potential PET-MAD-S 1.6 cooled 6 melts of about 102 atoms (starting temperature 4000 to 4100 K) at 87 to 91 K/ps, with its pressure corrected to DFT's, to 45% of their starting temperature, and then to 300 K in a few ps. VASP, in r²SCAN+rVV10 without spin, then relaxed each glass's atoms and volume at 0 K. Springs kept the hot anions from pairing. So fast a quench leaves more disorder than a real glass has, and the composition may really crystallise or unmix.", "cell": "Number 4 of 6. One cell's values scatter about the glass's.", "atoms_in_the_cell": {"Al": 6, "N": 24, "O": 39, "Si": 27, "Zr": 6}, "structure": {"method": "A learned potential's quench, last relaxed in r²SCAN+rVV10 by our DFT code.", "cubic_cell_side_angstrom": 10.75, "positions_angstrom": {"Al": [[7.63, 9.65, 8.68], [7.17, 5.44, 0.41], [7.47, 3.63, 5.95], [6.75, 10.38, 2.87], [4.06, 10.46, 4.86], [7.85, 8.65, 1.11]], "N": [[6.01, 9.43, 1.14], [7.24, 4.86, 7.34], [1.62, 8.59, 0.76], [4.62, 4.93, 2.91], [0.01, 10.24, 3.36], [6.59, 8.11, 5.5], [7.73, 10.32, 6.83], [2.74, 6.44, 4.1], [8.21, 7.91, 7.74], [5.82, 2.92, 9.06], [9.77, 8.8, 1.07], [6.48, 3.54, 4.44], [0.16, 3.86, 9.79], [3.7, 9.59, 10.57], [3.98, 7.23, 1.46], [0.69, 1.79, 8.21], [4.49, 2.54, 2.72], [6.97, 6.97, 1.27], [8.61, 1.84, 8.97], [6.32, 0.12, 9.26], [9.19, 3.9, 4.85], [0.19, 6.76, 2.73], [2.43, 0.5, 1.96], [4.79, 1.17, 0.51]], "O": [[7.11, 1.99, 6.82], [8.84, 4.83, 0.6], [9.36, 6.15, 6.38], [5.03, 7.77, 7.79], [4.75, 6.22, 5.67], [3.27, 6.96, 9.73], [3.8, 3.55, 5.26], [7.5, 8.73, 3.09], [5.36, 7.51, 3.32], [10.3, 3.86, 7.11], [1.46, 0.34, 10.1], [5.12, 0.49, 5.97], [4.08, 3.73, 0.23], [2.71, 6.91, 7.22], [4.47, 5.15, 8.09], [7.15, 0.5, 4.34], [2.02, 4.23, 7.53], [0.2, 10.12, 6.22], [0.78, 5.44, 5.19], [0.05, 6.6, 0.04], [8.19, 10.66, 1.82], [0.67, 2.09, 3.71], [3.28, 1.96, 9.1], [8.97, 2.58, 2.76], [0.9, 8.12, 5.01], [3.9, 8.84, 5.63], [0.72, 8.28, 8.3], [9.25, 6.02, 9.04], [2.58, 10.5, 7.71], [9.5, 1.38, 5.33], [7.75, 6.12, 3.89], [7.91, 8.67, 10.09], [6.38, 5.59, 9.68], [4.84, 10.68, 3.18], [9.55, 10.15, 8.79], [9.11, 8.69, 5.08], [2.41, 0.2, 4.59], [6.49, 4.02, 1.34], [10.46, 0.81, 1.09]], "Si": [[4.49, 2.42, 10.08], [10.13, 4.86, 5.84], [5.58, 7.82, 1.57], [6.71, 0.6, 5.87], [4.85, 3.59, 4.05], [5.05, 7.74, 6.12], [1.39, 0.62, 3.39], [3.14, 7.99, 0.21], [7.98, 8.72, 6.26], [2.22, 10.23, 0.55], [8.32, 6.19, 7.64], [9.84, 2.41, 4.12], [0.27, 7.66, 1.38], [5.29, 10.39, 10.62], [6.95, 7.48, 3.95], [4.87, 3.84, 1.65], [3.92, 6.68, 8.31], [5.99, 4.58, 8.5], [6.94, 1.67, 8.7], [3.98, 6.47, 3.02], [0.75, 3.55, 8.18], [9.77, 10.34, 1.88], [10.54, 9.36, 4.81], [10.02, 5.2, 10.3], [1.1, 6.71, 4.06], [4.1, 1.03, 2.11], [2.11, 0.93, 8.68]], "Zr": [[9.86, 8.22, 9.45], [7.84, 4.25, 3.08], [1.86, 8.86, 6.87], [9.63, 0.8, 7.21], [2.96, 5.2, 5.94], [10.26, 1.79, 10.12]]}}, "density": {"method": "The volume that VASP's r²SCAN+rVV10 gave after the learned potential's quench.", "known_error": "It was 4% from the measured density (root mean square) in 45 oxide glasses and dense films.", "g_per_cm3": 3.24}, "thermal_conductivity": {"method": "Calculated by the harmonic theory of Allen and Feldman, in r²SCAN+rVV10 without spin, by our plane-wave PAW DFT code. That relaxed the cell's atoms again at its volume, to 0.003 eV/Å, and found its force constants by perturbation theory, at 500 eV and Γ. They were interpolated to 4×4×4 wavevectors, with the long-ranged forces of the Born charges. A mode's diffusivity sums its couplings to the others by the heat flux, and we gave that sum's delta function a Gaussian's standard deviation of 1.5 meV, which is four spacings of the lower half of the modes. The modes have Bose–Einstein statistics, and the structure is frozen at every temperature. Anharmonicity, the long free paths of sound waves, any electrons' heat and a film's interfaces are left out.", "known_error": "It usually reads low, and it failed its check on films. For about 55 bulk oxide glasses at room temperature, it gave a median 0.8 of the measured value, and 0.65 to 1.1 for eight in ten. About a quarter of those were measured as diffusivities, which we multiplied by our own heat capacities. For 19 oxide and nitride films the median was 0.8 too, but that range was 0.5 to 1.6, and it predicted the changes between one laboratory's films no better than assuming none. In–Zn and In–Ga–Zn oxides read 0.45 to 0.75, and no oxide of Hf or Zr could be checked. Other temperatures are nearly unchecked, and the cold values can be much lower still, as Si₃N₄'s was at 100 K.", "at_300_k_w_per_m_k": 1.02, "along_x_y_and_z_at_300_k_w_per_m_k": [1.01, 0.969, 1.07], "by_temperature_w_per_m_k": {"100 K": 0.417, "150 K": 0.635, "200 K": 0.8, "250 K": 0.923, "300 K": 1.02, "400 K": 1.14, "500 K": 1.22, "600 K": 1.27}}, "dielectric_response": {"method": "Perturbation theory in r²SCAN+rVV10 by our DFT code, on a shifted 2×2×2 mesh, with the ions' part from the harmonic modes at Γ. One soft mode can dominate that part in a cell.", "known_error": "These weren't themselves checked against measurements. In 356 oxide cells both constants were a median 2% above those of a method in VASP, whose static constant erred by about 25% against measured oxides. That one was 1.6 to 1.8 times too high for five of nine films with much La or Zr, and only 0.4 to 0.6 of the four highest measured constants, those of Nb₂O₅, SrTa₂O₆, LaLuO₃ and a bismuth borate.", "electronic_dielectric_constant": 3.39, "static_dielectric_constant": 8.25, "mean_born_charges_e": {"Al": 2.77, "N": -2.32, "O": -2.01, "Si": 3.31, "Zr": 4.64}}, "run_times": ["r²SCAN+rVV10 relaxation, perturbation theory with a field and Allen–Feldman sums in our DFT code (102 atoms): 482 s on 16 vCPUs (AMD EPYC)."]}